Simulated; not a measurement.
{"formula": "K5TlF6", "space_group": "C2/m", "property": "electric field gradients and quadrupole couplings", "method": {"name": "r²SCAN", "program": "dft", "known_error": "In our tests on 74 crystals, 83 quadrupole couplings of various elements lay typically 10% from the measured ones, and within 25% four times in five, though small ones can be far off."}, "notes": ["The gradients are for atoms at rest. Vzz is the tensor's principal value of largest size. A coupling is the size of eQVzz/h, for the isotope's tabulated quadrupole moment Q (Stone, IAEA, INDC(NDS)-0833, 2021). A site's number counts its element's sites in the structure's order.", "Spin–orbit coupling is left out, which can move the gradients at and beside Tl. In our tests it moved some heavy elements' by next to nothing, and Bi's in Bi₂Se₃ by over half.", "We haven't compared a gradient at Tl with measurement, so the known error doesn't cover it.", "The remaining notes are on the crystal's structure and ground state.", "Without spin–orbit coupling, the gap in r²SCAN of a halide of Tl or Pb is typically about 10% too narrow.", "With spin–orbit coupling a gap in r²SCAN is usually too narrow, so it needn't be nearer the real one than the gap without."], "caution": "Some of these results are doubtful; see the notes after them.", "values": {"sites": {"K1": {"Vzz_1e21_V_per_m2": -0.61, "asymmetry": 0.82, "Vzz_axis": "towards a neighbouring F", "isotope": "39K", "quadrupole_coupling_size_MHz": 0.885, "highest_NQR_line_MHz": 0.489}, "K2": {"Vzz_1e21_V_per_m2": 0.36, "asymmetry": 0.36, "Vzz_axis": "at 80° to its shortest bond (to F)", "isotope": "39K", "quadrupole_coupling_size_MHz": 0.521, "highest_NQR_line_MHz": 0.266}, "K3": {"Vzz_1e21_V_per_m2": -0.199, "asymmetry": 0.06, "Vzz_axis": "at 54° to its shortest bond (to F)", "isotope": "39K", "quadrupole_coupling_size_MHz": 0.29, "highest_NQR_line_MHz": 0.145}, "Tl": {"Vzz_1e21_V_per_m2": 0.35, "asymmetry": 0.29}, "F1": {"Vzz_1e21_V_per_m2": 0.83, "asymmetry": 0.16}, "F2": {"Vzz_1e21_V_per_m2": 0.85, "asymmetry": 0.08}}}, "structure": {"cell": {"a": 6.57, "b": 11.376, "c": 6.569, "beta": 109.5}, "sites": [["K", "2a", 0, 0, 0], ["K", "4g", 0, 0.3349, 0], ["K", "4h", 0, 0.1669, 0.5], ["Tl", "2d", 0, 0.5, 0.5], ["F", "4i", 0.2431, 0, 0.7545], ["F", "8j", 0.2442, 0.1708, 0.2453]], "relaxed_in": "r²SCAN", "starting_structure": "a calculated one from the Alexandria database"}, "ground_state": {"method": "r²SCAN", "program": "dft", "energy_above_hull_meV_per_atom": 9, "magnetic_order": "none"}, "notes_on_the_results": {"notes": ["Where the asymmetry is near 1, Vzz's sign and axis say little."]}, "run_times": {"this_property": ["r²SCAN single point with electric field gradients (12 atoms, 192 k-points): 32 s on 4 vCPUs (Intel Xeon)."]}}